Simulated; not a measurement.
{"formula": "Cu3TaS4", "space_group": "P-43m", "property": "band gap under pressure", "method": {"name": "r²SCAN, from cells of slightly less and more volume with the shape and atoms relaxed, at 0 K", "program": "dft", "known_error": "In our tests of r²SCAN on nine mostly stiff crystals without moments, the gap's dE/d ln V was on average 1.0 eV from the measured one and its dE/dP 7 meV per GPa, though a soft crystal's error per GPa can be many times that."}, "notes": ["The slopes leave out spin–orbit coupling, which can change them.", "The remaining notes are on the crystal's structure and ground state.", "r²SCAN puts Cu's and Ag's filled d levels too high, so such a compound's gap is typically 0.6 to 1.1 eV too narrow, and can close."], "caution": "Some of these results are doubtful; see the notes after them.", "structure": {"cell": {"a": 5.493}, "sites": [["Cu", "3c", 0, 0.5, 0.5], ["Ta", "1b", 0.5, 0.5, 0.5], ["S", "4e", 0.2576, 0.2576, 0.2576]], "relaxed_in": "r²SCAN", "starting_structure": "a calculated one from the Materials Project"}, "values": {"gap_slope_with_pressure_meV_per_GPa": -5.7, "gap_slope_with_log_volume_eV": 0.24, "least_direct_gap_slope_with_log_volume_eV": 0.35, "hydrostatic_bulk_modulus_GPa": 42.4}, "ground_state": {"method": "r²SCAN", "program": "dft", "energy_above_hull_meV_per_atom": 0, "band_gap_eV": 2.09, "band_gap_with_spin_orbit_eV": 2.04, "magnetic_order": "none"}, "notes_on_the_results": {"notes": ["With 2% less and more volume (steps of 0.02 in ln V), and the shape and atoms relaxed, the pressure changes by +0.88 and −0.81 GPa, which is a bulk modulus of 42.4 GPa.", "The r²SCAN gap changes by −6 meV when squeezed and by +4 meV when stretched, so dE/d ln V is 0.24 eV and dE/dP is −5.7 meV per GPa.", "The least direct gap changes by −11 meV when squeezed and by +3 meV when stretched, so its dE/d ln V is 0.35 eV and its dE/dP is −8.3 meV per GPa. The two sides differ, so that slope is rough.", "A slope of under 1 eV in the volume is within the method's error, so even its sign is unsure."]}, "run_times": {"this_property": ["r²SCAN relaxation in a fixed cell, 3 runs (8 atoms, 256 k-points): from 8 s (1 step) to 33 s (3 steps) on 4 vCPUs (AMD EPYC), summing to 72 s.", "r²SCAN single point with band energies, 3 runs (8 atoms, 54 k-points, bands at 18 k-points): 12 to 14 s each on 4 vCPUs (AMD EPYC), summing to 39 s.", "Together these used 7.4 vCPU-minutes."]}}